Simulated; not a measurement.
{"formula": "AgCuAs2O6", "space_group": "C2/c", "property": "effective masses", "method": {"name": "r²SCAN without spin–orbit coupling or phonons, as the bare bands' conductivity masses, averaged over each edge's carriers at 300 K", "program": "The DFT code and BoltzTraP2 26.3.1"}, "notes": ["A carrier's mass is the harmonic mean over directions.", "The distance to the next band is the least at one k-point, among the states within 0.1 eV of the edge.", "Coordinates of k are in the reciprocal axes of the conventional cell.", "The remaining notes are on the crystal's structure and ground state.", "r²SCAN binds monovalent Cu in oxides too weakly against divalent Cu and the metal, by about 0.1 eV for each Cu atom in our test against measurement. So it makes Cu₂O unstable against CuO and Cu, though the real one is stable.", "r²SCAN puts Cu's and Ag's filled d levels too high, so such a compound's gap is typically 0.8 to 1.5 eV too narrow, and can close."], "caution": "Some of these results are doubtful; see the notes after them.", "values": {"electron_mass_mₑ": 0.71, "electron_masses_by_direction_mₑ": {"at 25° from the normal to the ab plane": 0.53, "along b": 0.68, "at 3° from [10−1]": 1.1}, "electron_density_of_states_mass_mₑ": 0.78, "effective_density_of_conduction_states_at_300_K_per_cm3": 1.7e+19, "conduction_bottom_at": "Γ", "distance_to_the_next_conduction_band_eV": 1.62, "hole_mass_mₑ": 11, "hole_masses_by_direction_mₑ": {"at 4° from a": 7.6, "along b": 12, "at 4° from the normal to the ab plane": 20}, "hole_density_of_states_mass_mₑ": 19, "effective_density_of_valence_states_at_300_K_per_cm3": 2.1e+21, "valence_top_at": "Γ", "distance_to_the_next_valence_band_eV": 0.0}, "structure": {"cell": {"a": 10.716, "b": 10.468, "c": 5.182, "beta": 106.85}, "sites": [["Ag", "4e", 0, 0.0991, 0.25], ["Cu", "4e", 0, 0.7402, 0.25], ["As", "8f", 0.2007, 0.4125, 0.2078], ["O", "8f", 0.1198, 0.2787, 0.0983], ["O", "8f", 0.1382, 0.0901, 0.6966], ["O", "8f", 0.1404, 0.4618, 0.4753]], "relaxed_in": "r²SCAN", "starting_structure": "a calculated one from the Alexandria database"}, "ground_state": {"method": "r²SCAN", "program": "dft", "energy_above_hull_meV_per_atom": 97, "magnetic_order": "none"}, "notes_on_the_results": {"notes": ["With spin–orbit coupling the valence top is at a point near k = (0.83, 0, −0.5), so the holes' masses may differ from these.", "The gap of these bands, 0.35 eV, is well under HSE06's with spin–orbit coupling, 1.35, so their edges may be other states than the real ones, or have other shapes."], "on_the_method": {"known_error": "We have no test on bands as narrow as its holes', whose masses depend strongly on the functional, and whose real carriers often hop as small polarons."}}, "run_times": {"this_property": ["r²SCAN single point with band energies, 5 runs (20 atoms, 90 k-points): from 7 s (bands at 60 k-points) to 32 s (bands at 320 k-points) on 16 vCPUs (AMD EPYC), summing to 1.9 min.", "BoltzTraP2, band interpolation and Boltzmann transport (20 atoms, 7 bands, 582 irreducible k-points): 5 s on 4 vCPUs (AMD EPYC).", "Together these used 30 vCPU-minutes."]}}